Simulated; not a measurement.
{"material": "amorphous SiO₂/largely crystalline HfO₂ with an oxide layer of 75% P and 25% Ga", "family": "dipole layers between amorphous silica and largely crystalline hafnia", "design": {"dopant": "P", "codopant": "Ga", "share": 25}, "added_cations_1e14_per_cm2": {"Ga": 1.81, "P": 5.44}, "method": "Learned potentials made this structure. NEP89 quenched the two films, and PET-MAD relaxed them, and then, with every mass set to 25 u, melted the middle of the stack at 5000 K, held it at 3200 K for 4.5 ps, cooled it to 1400 K in 9 ps and then to 100 K, and relaxed it. r²SCAN at 500 eV (PAW, Γ point, dipole correction) then relaxed it for up to 12 steps, towards 0.12 eV/Å. Atoms tagged 0 stayed where the potentials put them, and those tagged 2 moved as one body. The undoped stacks' and crystalline oxides' values were calculated beforehand in the DFT code, with the same PAW files. A threshold shift is the vacuum step of a blank, which is the same stack with a layer of HfO₂, less this stack's. In trials with P alone, no chain of bonds joined the silica to the hafnia in 3 of 16 cells. The shift of such a cell is that of two separate faces with the oxide between them, and not of a bonded gate stack.", "check_against_measurements": "This method missed its check: for six elements, differences between mean shifts were 0.32 V off, where 0.25 was allowed and predicting no change gives 0.44. That supports a large change's direction, and not its size. The other quantities are unchecked. No measured shift was compared for Ga. No measured shift was compared for P.", "limits": "There is no silicon channel, gate metal or fixed charge, and the layer was put at the interface by hand. The potentials have no explicit long-range electrostatics. PET-MAD's energies favour large dipoles more than r²SCAN's do, so it probably exaggerates differences between layers. The slab's free faces can set its gap. The melt's height is fixed by an assumed volume for each oxide, which the added thickness mostly repeats.", "note": "This is one small glass. Its step scatters from glass to glass by 0.6 to 1.2 V, depending on the layer, so only the mean of many is a prediction. A state's shares are as the DFT code divides it among the atoms, and another division would give other shares.", "zero_of_the_shifts": "The blank only adds HfO₂ to HfO₂, which should shift nothing, yet its vacuum step lies 0.26 ± 0.05 V from that of the stack with no layer, for an unknown cause. So the zero of these shifts is unsure by about that much, and those from the blank were mostly more negative than the measured ones.", "threshold_shift_of_all_cells_V": {"mean": -0.287, "standard_error": 0.1, "cells": 124, "mean_from_the_stack_with_no_layer": -0.021}, "r2SCAN": {"vacuum_step_hafnia_less_silica_eV": -2.023, "slab_gap_eV": 4.157, "highest_filled_state_shares": {"O": 0.95, "Si": 0.0, "Hf": 0.02, "P": 0.02, "Ga": 0.01}, "lowest_empty_state_shares": {"O": 0.4, "Si": 0.0, "Hf": 0.6, "P": 0.0, "Ga": 0.0}, "threshold_shift_V": 0.641, "largest_force_left_eV_per_angstrom": 0.278, "dopants": {"Ga": {"effective_coordination_number": 3.9, "oxygen_bond_angstrom": 1.857, "share_of_its_oxygens_on_Si": 0.38, "share_of_its_oxygens_on_Hf": 0.0}, "P": {"effective_coordination_number": 3.9, "oxygen_bond_angstrom": 1.54, "share_of_its_oxygens_on_Si": 0.13, "share_of_its_oxygens_on_Hf": 0.57}}, "Si_O_Si_bridges": 45, "oxygens_on_one_Si": 6, "O_O_bonds": 0}, "structure_from_the_learned_potentials": {"cell_angstrom": [10.5, 10.5, 30.0], "elements": "O O O O O O O O Si O Si O O O Si O Si O O Si O Si O O Si Si Si O O O Si O O O Si O Si O O O Si O O O O O O O O Si Si Si Si O Si O O O O Si O O Si O Si O Si O O O Si Si Hf O O Hf Hf O O O O Hf O O O O O Hf O Hf O O O O Hf O O Hf O Hf O Hf O O O O O O Hf O O O O Hf Hf Hf O Hf O O Hf O O O Hf O Hf O O O Hf Hf O O Hf O Hf O O O Hf O Hf O O O P O O O Ga O O O P O O Ga P O P O O P O O O O O P", "tags": "00101010110110110010100000011110010101010110100010100010111100111010101121212222121221211112112121121212221122221211212211212212212211211112121111111111111111111111111111", "positions_angstrom": [[5.346, 7.885, 5.6], [6.791, 5.822, 6.001], [6.176, 0.655, 10.26], [0.037, 2.566, 6.816], [6.565, 6.726, 12.116], [3.437, 4.273, 8.235], [8.783, 5.45, 12.245], [1.665, 0.792, 5.848], [3.888, 8.924, 11.498], [8.623, 10.296, 10.267], [1.586, 2.216, 6.61], [7.311, 4.948, 10.148], [0.355, 9.052, 10.562], [2.336, 8.826, 7.346], [7.236, 10.237, 9.459], [1.814, 3.218, 10.179], [7.77, 0.373, 6.449], [4.191, 5.452, 5.976], [6.493, 4.163, 12.667], [1.474, 7.513, 7.823], [3.951, 4.053, 13.547], [8.383, 5.905, 6.27], [7.542, 0.557, 8.044], [5.347, 9.317, 7.796], [9.937, 8.491, 6.06], [5.214, 8.133, 8.911], [2.143, 9.734, 5.985], [9.018, 3.82, 15.442], [4.998, 8.695, 12.661], [4.215, 8.097, 10.125], [9.983, 10.296, 11.11], [5.153, 6.782, 7.996], [8.458, 3.424, 8.135], [2.014, 2.095, 12.671], [2.932, 2.97, 9.05], [5.13, 1.985, 12.267], [5.375, 6.476, 6.399], [7.524, 8.836, 13.617], [8.534, 5.994, 7.895], [2.459, 8.27, 11.859], [9.028, 3.075, 6.637], [7.969, 0.96, 13.938], [9.885, 4.962, 9.853], [8.937, 9.77, 6.15], [0.596, 6.488, 11.624], [9.098, 7.178, 5.523], [3.725, 9.862, 5.544], [1.899, 6.135, 7.043], [3.806, 10.498, 11.153], [8.52, 4.809, 9.006], [6.282, 7.881, 13.208], [2.922, 4.879, 6.804], [5.168, 9.394, 6.168], [10.449, 7.977, 7.514], [8.649, 10.002, 13.851], [0.84, 8.941, 5.281], [6.7, 8.659, 9.55], [0.205, 1.242, 10.959], [9.586, 9.773, 15.228], [1.071, 2.529, 11.467], [6.382, 10.398, 5.735], [2.355, 1.893, 7.996], [1.265, 7.757, 10.871], [4.201, 2.291, 9.798], [5.293, 3.239, 13.263], [8.192, 1.866, 5.941], [4.818, 1.25, 10.869], [2.261, 3.598, 6.012], [1.712, 7.24, 9.392], [8.988, 4.465, 5.786], [10.162, 5.18, 11.444], [7.252, 5.291, 11.768], [3.951, 2.456, 24.294], [5.558, 5.425, 16.456], [2.662, 4.209, 24.664], [5.626, 7.863, 19.189], [1.285, 4.208, 23.194], [0.163, 9.459, 22.897], [7.943, 5.952, 22.703], [7.938, 9.453, 22.703], [0.242, 3.786, 17.262], [3.948, 9.456, 24.294], [6.005, 5.794, 19.316], [5.416, 5.957, 22.896], [5.102, 7.706, 24.715], [1.636, 0.591, 21.046], [2.689, 9.457, 22.711], [4.858, 4.529, 18.22], [9.38, 9.021, 17.577], [0.067, 4.363, 19.233], [3.302, 1.858, 15.223], [7.907, 7.705, 24.655], [6.686, 4.211, 21.151], [1.628, 7.651, 20.97], [1.285, 7.709, 23.196], [3.731, 4.199, 19.9], [2.657, 0.707, 24.666], [2.891, 9.305, 20.523], [1.882, 7.396, 17.01], [3.953, 5.956, 24.292], [6.336, 2.457, 18.97], [6.536, 4.208, 23.189], [0.994, 2.45, 19.386], [10.348, 7.709, 24.719], [5.104, 4.207, 24.716], [2.659, 7.709, 24.667], [3.008, 4.942, 17.09], [1.462, 4.369, 21.041], [9.196, 9.456, 24.287], [2.693, 5.96, 22.71], [0.166, 2.459, 22.898], [5.412, 9.459, 22.899], [9.808, 9.126, 20.151], [9.198, 2.458, 24.287], [5.381, 0.696, 18.555], [0.302, 0.48, 19.395], [5.099, 0.708, 24.718], [2.608, 2.551, 20.577], [7.906, 0.709, 24.652], [10.346, 0.708, 24.716], [0.147, 7.784, 18.869], [6.747, 9.695, 18.975], [7.909, 4.21, 24.664], [9.826, 6.238, 20.006], [6.529, 0.708, 23.186], [7.94, 2.466, 22.704], [7.951, 9.658, 20.577], [0.168, 5.96, 22.903], [10.35, 4.206, 24.718], [6.655, 0.698, 21.13], [1.283, 0.708, 23.194], [9.198, 5.956, 24.29], [1.152, 4.166, 14.945], [3.871, 1.331, 19.72], [6.532, 7.708, 23.186], [6.976, 7.756, 20.935], [2.918, 6.043, 20.652], [4.298, 9.435, 19.073], [4.204, 7.63, 20.827], [2.691, 2.454, 22.712], [7.829, 5.762, 20.392], [5.413, 2.459, 22.898], [7.568, 2.473, 20.535], [8.975, 1.001, 20.034], [5.851, 7.12, 14.625], [8.325, 0.783, 16.726], [4.679, 1.972, 15.844], [9.057, 3.842, 20.362], [0.21, 0.502, 17.354], [0.191, 3.78, 12.034], [8.602, 1.994, 15.254], [9.711, 9.932, 12.66], [5.709, 2.532, 14.777], [0.035, 2.002, 15.336], [0.042, 3.485, 15.767], [3.814, 6.603, 18.574], [7.71, 6.59, 16.19], [2.454, 3.125, 14.087], [8.446, 6.273, 17.561], [5.172, 0.658, 16.485], [9.505, 10.266, 16.726], [9.918, 6.513, 17.319], [1.572, 5.932, 18.926], [2.554, 6.258, 17.671], [4.655, 2.895, 17.066], [1.551, 9.342, 19.033], [7.885, 7.244, 18.633], [8.248, 4.89, 18.176], [5.693, 7.87, 17.04], [6.116, 6.777, 16.097]]}, "structure_after_r2SCAN": {"cell_angstrom": [10.5, 10.5, 30.0], "elements": "O O O O O O O O Si O Si O O O Si O Si O O Si O Si O O Si Si Si O O O Si O O O Si O Si O O O Si O O O O O O O O Si Si Si Si O Si O O O O Si O O Si O Si O Si O O O Si Si Hf O O Hf Hf O O O O Hf O O O O O Hf O Hf O O O O Hf O O Hf O Hf O Hf O O O O O O Hf O O O O Hf Hf Hf O Hf O O Hf O O O Hf O Hf O O O Hf Hf O O Hf O Hf O O O Hf O Hf O O O P O O O Ga O O O P O O Ga P O P O O P O O O O O P", "tags": "00101010110110110010100000011110010101010110100010100010111100111010101121212222121221211112112121121212221122221211212211212212212211211112121111111111111111111111111111", "positions_angstrom": [[5.346, 7.885, 5.6], [6.791, 5.822, 6.001], [6.108, 0.617, 10.214], [0.037, 2.566, 6.816], [6.556, 6.786, 11.891], [3.437, 4.273, 8.235], [8.772, 5.516, 12.186], [1.665, 0.792, 5.848], [3.818, 8.961, 11.451], [8.553, 10.297, 10.305], [1.586, 2.216, 6.61], [7.298, 4.916, 10.105], [0.247, 8.974, 10.566], [2.336, 8.826, 7.346], [7.203, 10.224, 9.44], [1.741, 3.257, 10.091], [7.77, 0.373, 6.449], [4.191, 5.452, 5.976], [6.527, 4.221, 12.625], [1.474, 7.513, 7.823], [3.952, 4.144, 13.327], [8.383, 5.905, 6.27], [7.542, 0.557, 8.044], [5.347, 9.317, 7.796], [9.937, 8.491, 6.06], [5.214, 8.133, 8.911], [2.143, 9.734, 5.985], [9.004, 4.078, 14.983], [4.943, 8.71, 12.587], [4.172, 8.149, 10.084], [9.945, 10.274, 11.082], [5.153, 6.782, 7.996], [8.458, 3.424, 8.135], [2.032, 2.097, 12.481], [2.932, 2.97, 9.05], [5.175, 1.997, 12.228], [5.375, 6.476, 6.399], [7.447, 8.886, 13.456], [8.534, 5.994, 7.895], [2.402, 8.308, 11.828], [9.028, 3.075, 6.637], [7.827, 1.044, 13.706], [9.887, 4.995, 9.828], [8.937, 9.77, 6.15], [0.638, 6.428, 11.632], [9.098, 7.178, 5.523], [3.725, 9.862, 5.544], [1.899, 6.135, 7.043], [3.74, 10.54, 11.145], [8.52, 4.809, 9.006], [6.252, 7.894, 13.017], [2.922, 4.879, 6.804], [5.168, 9.394, 6.168], [10.449, 7.977, 7.514], [8.516, 10.089, 13.725], [0.84, 8.941, 5.281], [6.699, 8.637, 9.542], [0.189, 1.193, 10.842], [9.282, 9.876, 15.212], [1.008, 2.508, 11.34], [6.382, 10.398, 5.735], [2.355, 1.893, 7.996], [1.227, 7.728, 10.864], [4.184, 2.329, 9.826], [5.294, 3.31, 13.142], [8.192, 1.866, 5.941], [4.789, 1.252, 10.854], [2.261, 3.598, 6.012], [1.697, 7.237, 9.391], [8.988, 4.465, 5.786], [10.153, 5.167, 11.419], [7.255, 5.334, 11.688], [3.934, 2.636, 23.873], [5.832, 5.307, 16.222], [2.645, 4.389, 24.243], [5.598, 7.973, 18.78], [1.268, 4.388, 22.774], [0.146, 9.638, 22.477], [7.926, 6.131, 22.283], [7.92, 9.633, 22.282], [0.233, 3.958, 16.798], [3.93, 9.636, 23.874], [6.115, 5.909, 18.899], [5.399, 6.137, 22.476], [5.084, 7.886, 24.295], [1.534, 0.783, 20.646], [2.672, 9.636, 22.291], [5.033, 4.433, 17.989], [9.255, 9.768, 17.75], [0.058, 4.507, 18.759], [3.266, 1.878, 14.924], [7.89, 7.885, 24.235], [6.704, 4.393, 20.753], [1.609, 7.801, 20.505], [1.267, 7.889, 22.775], [3.798, 4.271, 19.616], [2.639, 0.886, 24.245], [2.949, 9.6, 20.066], [2.284, 7.254, 16.277], [3.936, 6.136, 23.871], [6.239, 2.722, 18.642], [6.519, 4.388, 22.768], [0.987, 2.613, 18.947], [10.331, 7.889, 24.299], [5.086, 4.387, 24.296], [2.642, 7.889, 24.247], [3.208, 4.839, 16.852], [1.467, 4.526, 20.619], [9.179, 9.636, 23.866], [2.676, 6.14, 22.29], [0.148, 2.639, 22.477], [5.395, 9.639, 22.478], [9.836, 9.263, 20.056], [9.181, 2.638, 23.867], [5.284, 0.803, 18.193], [0.234, 0.643, 18.96], [5.082, 0.888, 24.298], [2.562, 2.696, 20.189], [7.889, 0.889, 24.231], [10.329, 0.887, 24.295], [0.213, 7.977, 18.847], [6.654, 9.845, 18.57], [7.892, 4.39, 24.244], [9.881, 6.353, 19.731], [6.512, 0.888, 22.766], [7.923, 2.645, 22.283], [7.93, 9.824, 20.124], [0.151, 6.139, 22.482], [10.333, 4.386, 24.297], [6.623, 0.857, 20.7], [1.266, 0.888, 22.773], [9.18, 6.135, 23.869], [1.167, 4.333, 14.544], [3.824, 1.24, 19.566], [6.515, 7.888, 22.765], [6.946, 7.92, 20.547], [2.924, 6.197, 20.198], [4.235, 9.533, 18.511], [4.172, 7.851, 20.411], [2.674, 2.634, 22.292], [7.865, 5.939, 20.035], [5.396, 2.639, 22.478], [7.567, 2.639, 20.163], [8.95, 1.172, 19.7], [5.886, 6.972, 14.344], [8.3, 1.298, 16.468], [4.609, 1.915, 15.6], [9.045, 3.976, 19.895], [0.248, 0.848, 16.897], [0.075, 3.704, 11.952], [8.504, 2.27, 14.822], [9.706, 10.006, 12.663], [5.671, 2.66, 14.689], [-0.062, 2.202, 14.834], [0.007, 3.671, 15.304], [3.848, 6.661, 18.262], [7.826, 6.791, 15.866], [2.462, 3.206, 13.819], [8.622, 6.654, 17.221], [5.158, 0.575, 16.105], [9.398, 10.705, 16.533], [10.027, 7.158, 17.002], [1.602, 6.048, 18.426], [2.723, 6.233, 17.208], [4.494, 2.654, 16.956], [1.546, 9.555, 18.631], [7.934, 7.512, 18.311], [8.59, 5.226, 17.77], [5.684, 7.8, 16.688], [6.218, 6.706, 15.808]]}, "run_times": ["melt and quench of 2 cells with the learned potential PET-MAD, 64 runs (170 atoms): 2,056 to 5,456 s each on 4 vCPUs (AMD EPYC, Intel Xeon).", "r²SCAN relaxation, 127 runs (170 atoms): 117 to 1,226 s each on 16 vCPUs (AMD EPYC, Intel Xeon).", "HSE06 single point, 4 runs (170 atoms): 515 to 1,251 s each on 16 vCPUs (AMD EPYC, Intel Xeon)."]}